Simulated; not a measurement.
{"formula": "Rb3SiF7", "space_group": "P4/mbm", "property": "spin–orbit splittings at the band edges", "method": {"name": "r²SCAN with spin–orbit coupling", "program": "dft", "known_error": "In our tests on 11 semiconductors with no atom heavier than tellurium, r²SCAN's split-off energies were typically 5% under the measured ones (in Carrier and Wei, arXiv:cond-mat/0403409), while its gaps are usually too narrow, and its spin splittings have had only one test against measurement (Sakano et al., arXiv:1205.3005)."}, "notes": ["The bands, and so the gap, were made self-consistent with spin–orbit coupling, with no atom moved.", "The crystal has an inversion, which with time reversal keeps every level twofold, so no band's spins are split.", "The remaining notes are on the crystal's structure and ground state.", "The gap of a halide in r²SCAN is typically 25 to 35% too narrow, by our tests."], "values": {"r²SCAN_gap_without_the_coupling_eV": 6.82, "r²SCAN_gap_with_the_coupling_eV": 6.81, "valence_top_at": "Γ", "conduction_bottom_at": "Γ", "valence_spin_splitting_meV": 0, "valence_spin_splitting_coefficient_α_eV_Å": 0, "conduction_spin_splitting_meV": 0, "conduction_spin_splitting_coefficient_α_eV_Å": 0}, "structure": {"cell": {"a": 7.882, "c": 5.816}, "sites": [["Rb", "2a", 0, 0, 0], ["Rb", "4h", 0.1926, 0.6926, 0.5], ["Si", "2d", 0, 0.5, 0], ["F", "2b", 0, 0, 0.5], ["F", "4g", 0.1519, 0.6519, 0], ["F", "8k", 0.3929, 0.8929, 0.2076]], "relaxed_in": "r²SCAN", "starting_structure": "a measured one from the Crystallography Open Database"}, "ground_state": {"method": "r²SCAN", "program": "dft", "energy_above_hull_meV_per_atom": 0, "magnetic_order": "none"}, "notes_on_the_results": {"notes": ["Without the coupling, neither edge is a threefold level that lies clear of the other bands, so no split-off energy is given."]}, "run_times": {"this_property": ["r²SCAN+SOC single point with band energies (22 atoms, 24 k-points, with a search for the band edges over many further k-points): 14 s on 16 vCPUs (AMD EPYC)."]}}